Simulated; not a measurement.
{"material": "amorphous CaO on Ge₇Sn", "family": "amorphous insulators on silicon, germanium and other cubic channels", "design": {"channel": "Ge7Sn", "host": "Ca", "guest": null, "share": 0.5, "nitrogen": 0}, "what": "one periodic stack of amorphous CaO and Ge₇Sn(001), with two interfaces", "formula": "Ca71Sn12Ge76O87", "method": "A stack is periodic, with two abrupt interfaces on Ge₇Sn(001), and has no native oxide, interlayer, hydrogen or fixed charge. The insulator has just enough extra anions to take the electrons of the faces' cut bonds. The channel is an unstrained, ordered cell of eight atoms, and not a random alloy. The insulator was melted and quenched between the faces by the learned potential PET-MAD, with every mass set to 25 u, under restraints that keep the channel whole, its back bonds free of anions, the anions apart and the film unpolarised. Then r²SCAN relaxed it for up to about eight steps at one k-point, with the channel's inner planes held, and lined up the two sides by the potentials at their atoms. The insulator's edges are medians over 6 cells of the glass alone, which PET-MAD quenched and r²SCAN relaxed. They are from PBE0 with 1/ε∞ of exact exchange, in one snapshot of PET-MAD's zero-point and 300 K vibrations. The channel's edges are HSE06's at r²SCAN's lattice, with the valence edge raised as spin–orbit coupling raises r²SCAN's. The code is our DFT code, but for the channel's lattice and spin–orbit shift and the glass's ε∞, which are VASP's.", "check_against_measurements": {"summary": "This method failed its check, against internal photoemission from one group on 12 channels and photoemission from seven groups on silicon. Between channels, a change in the insulator's conduction edge over the channel's valence edge was 0.68 eV off (root mean square), where 0.5 was allowed and predicting no change gives 0.70. A change of insulator was 0.69 eV off for electrons, against 0.64, and 0.87 for holes, against 0.92. Without silica, both were about twice as far off as predicting no change. Against internal photoemission, the conduction edges of insulators other than silica lay 0.5 eV too low on silicon, on average, and 0.5 eV too high on germanium. Barriers for holes were 0.7 eV too high on average, and Al₂O₃'s and HfO₂'s on silicon 0.9 to 2.3 eV too high. Nine of the alloy channels weren't compared, SiGe among them. The channel's gap, which the barrier for electrons subtracts, is unchecked, as are the density, the permittivity and the bonds.", "properties": {}}, "caveats": ["The potential feels no long-range field, and it sets where the ions near the interface end up, and so the interface's dipole. Melting eight pairs again in r²SCAN moved their mean barriers by up to 0.7 eV, and the standard errors leave that out.", "A stack has a gap if r²SCAN gives it over 0.3 eV at its one k-point. The others are averaged in, and the mean is unsound if they are the majority.", "By our own rule, a cell is partly crystallised if its cations' strongest Bragg peak is over half a perfect crystal's. Glassy ones have 0.15 to 0.4 of it, and some lie between.", "The hybrid's gaps of these glasses can miss those of real films by about 2 eV either way. Silica's is 9.9 eV against a measured 8.9 (Afanas'ev and Stesmans, 2000)."], "caution": "Some of these results are doubtful; see the notes after them.", "this_stack": {"electron_barrier_ev": 3.082, "hole_barrier_ev": 1.667, "r2scan_gap_at_one_k_point_ev": 0.019}, "mean_of_all_stacks": {"electron_barrier_ev": 2.473, "hole_barrier_ev": 2.276, "percent_with_a_gap": 80.0}, "partly_crystallised": false, "strongest_bragg_peak_of_the_cations": 0.238, "mean_atom_of_the_channel_faces": {"bonds_to_insulator_anions": 1.938, "bonds_to_insulator_cations": 0.0, "bonds_along_the_face": 0.125, "share_with_under_four_bonds": 0.062}, "largest_force_left_ev_angstrom": 0.032, "quench_ps": 13.8, "structure_from_learned_potential": {"lattice_angstrom": [[11.592, 0.0, 0.0], [0.0, 11.592, 0.0], [0.0, 0.0, 37.939]], "sites_fractional": [["Ge", 0.0381, 0.9958, 0.3887], ["Ge", 0.2029, 0.2248, 0.394], ["Ge", 0.0192, 0.4205, 0.3998], ["Ge", 0.3066, 0.8117, 0.3807], ["Ge", 0.464, 0.9618, 0.3857], ["Ge", 0.7674, 0.2785, 0.3862], ["Ge", 0.5144, 0.5146, 0.3835], ["Ge", 0.7251, 0.7195, 0.3928], ["Ge", 0.1224, 0.362, 0.3444], ["Sn", 0.3725, 0.1329, 0.3481], ["Ge", 0.1391, 0.8783, 0.3433], ["Sn", 0.3724, 0.6313, 0.3441], ["Ge", 0.6348, 0.3844, 0.3449], ["Sn", 0.8815, 0.1169, 0.3513], ["Ge", 0.6228, 0.866, 0.35], ["Sn", 0.8949, 0.6076, 0.3538], ["Ge", 0.9968, 0.2455, 0.3062], ["Ge", 0.2529, 0.0036, 0.3048], ["Ge", 0.0019, 0.7517, 0.3086], ["Ge", 0.2428, 0.494, 0.3068], ["Ge", 0.5082, 0.2577, 0.3075], ["Ge", 0.7453, 0.9934, 0.3097], ["Ge", 0.5074, 0.7554, 0.3053], ["Ge", 0.7555, 0.5079, 0.3069], ["Ge", 0.125, 0.125, 0.2686], ["Ge", 0.375, 0.375, 0.2686], ["Ge", 0.125, 0.625, 0.2686], ["Ge", 0.375, 0.875, 0.2686], ["Ge", 0.625, 0.125, 0.2686], ["Ge", 0.875, 0.375, 0.2686], ["Ge", 0.625, 0.625, 0.2686], ["Ge", 0.875, 0.875, 0.2686], ["Ge", 0.0041, 0.9959, 0.2317], ["Ge", 0.2459, 0.2541, 0.2317], ["Ge", 0.0041, 0.4959, 0.2317], ["Ge", 0.2459, 0.7541, 0.2317], ["Ge", 0.5041, 0.9959, 0.2317], ["Ge", 0.7459, 0.2541, 0.2317], ["Ge", 0.5041, 0.4959, 0.2317], ["Ge", 0.7459, 0.7541, 0.2317], ["Ge", 0.125, 0.375, 0.1922], ["Sn", 0.375, 0.125, 0.1922], ["Ge", 0.125, 0.875, 0.1922], ["Sn", 0.375, 0.625, 0.1922], ["Ge", 0.625, 0.375, 0.1922], ["Sn", 0.875, 0.125, 0.1922], ["Ge", 0.625, 0.875, 0.1922], ["Sn", 0.875, 0.625, 0.1922], ["Ge", 0.0041, 0.2541, 0.1528], ["Ge", 0.2459, 0.9959, 0.1528], ["Ge", 0.0041, 0.7541, 0.1528], ["Ge", 0.2459, 0.4959, 0.1528], ["Ge", 0.5041, 0.2541, 0.1528], ["Ge", 0.7459, 0.9959, 0.1528], ["Ge", 0.5041, 0.7541, 0.1528], ["Ge", 0.7459, 0.4959, 0.1528], ["Ge", 0.125, 0.125, 0.1158], ["Ge", 0.375, 0.375, 0.1158], ["Ge", 0.125, 0.625, 0.1158], ["Ge", 0.375, 0.875, 0.1158], ["Ge", 0.625, 0.125, 0.1158], ["Ge", 0.875, 0.375, 0.1158], ["Ge", 0.625, 0.625, 0.1158], ["Ge", 0.875, 0.875, 0.1158], ["Ge", 0.0075, 0.9904, 0.0799], ["Ge", 0.2528, 0.2502, 0.0756], ["Ge", 0.0098, 0.4887, 0.0772], ["Ge", 0.2578, 0.7459, 0.0785], ["Ge", 0.4975, 0.9995, 0.0779], ["Ge", 0.7501, 0.2542, 0.079], ["Ge", 0.5038, 0.4947, 0.0795], ["Ge", 0.7506, 0.7539, 0.0777], ["Ge", 0.1325, 0.3689, 0.0349], ["Sn", 0.3774, 0.1212, 0.0316], ["Ge", 0.1389, 0.8743, 0.0428], ["Sn", 0.3922, 0.625, 0.0359], ["Ge", 0.6256, 0.3767, 0.0415], ["Sn", 0.8806, 0.1201, 0.0411], ["Ge", 0.6145, 0.8718, 0.041], ["Sn", 0.8915, 0.6289, 0.0381], ["Ge", 0.0333, 0.2134, 0.9988], ["Ge", 0.2282, 0.9902, 0.9946], ["Ge", 0.0546, 0.7387, 0.0004], ["Ge", 0.2426, 0.508, 0.9956], ["Ge", 0.5373, 0.243, 0.9968], ["Ge", 0.7208, 0.0144, 0.0046], ["Ge", 0.529, 0.7512, 0.9931], ["Ge", 0.7325, 0.5164, 0.0035], ["Ca", 0.122, 0.5715, 0.867], ["O", 0.282, 0.5381, 0.6431], ["Ca", 0.8272, 0.515, 0.8778], ["Ca", 0.7938, 0.9896, 0.6242], ["O", 0.8904, 0.8171, 0.6062], ["O", 0.8935, 0.1529, 0.7949], ["O", 0.0733, 0.5992, 0.5759], ["O", 0.5298, 0.1675, 0.7103], ["Ca", 0.3296, 0.0885, 0.4597], ["O", 0.9801, 0.8996, 0.5334], ["O", 0.1287, 0.3771, 0.5004], ["O", 0.9843, 0.3431, 0.6329], ["O", 0.0722, 0.2433, 0.7026], ["Ca", 0.0861, 0.7322, 0.4259], ["Ca", 0.3564, 0.3588, 0.6102], ["O", 0.887, 0.1034, 0.5847], ["Ca", 0.2082, 0.4778, 0.5456], ["Ca", 0.8509, 0.0623, 0.5294], ["O", 0.8531, 0.1802, 0.8985], ["Ca", 0.6048, 0.3984, 0.8389], ["O", 0.6584, 0.6515, 0.9868], ["O", 0.7844, 0.6846, 0.9065], ["Ca", 0.9636, 0.8233, 0.6665], ["Ca", 0.6807, 0.5913, 0.4724], ["Ca", 0.0293, 0.5405, 0.4848], ["Ca", 0.9147, 0.9405, 0.7739], ["Ca", 0.9494, 0.5309, 0.6253], ["O", 0.8034, 0.5668, 0.5854], ["Ca", 0.7437, 0.7115, 0.6259], ["O", 0.6079, 0.4541, 0.7132], ["O", 0.612, 0.4126, 0.4766], ["Ca", 0.4581, 0.5086, 0.6711], ["O", 0.8941, 0.2331, 0.5042], ["O", 0.1161, 0.0906, 0.9798], ["Ca", 0.9611, 0.2813, 0.7465], ["Ca", 0.6371, 0.58, 0.9266], ["Ca", 0.2867, 0.1865, 0.542], ["Ca", 0.4369, 0.0415, 0.7479], ["O", 0.9678, 0.8294, 0.7272], ["O", 0.6838, 0.1325, 0.6464], ["Ca", 0.028, 0.2737, 0.9029], ["O", 0.7416, 0.6625, 0.7521], ["Ca", 0.3554, 0.9779, 0.5855], ["O", 0.9307, 0.4777, 0.7662], ["O", 0.3963, 0.9627, 0.6408], ["O", 0.1998, 0.0618, 0.5008], ["O", 0.2284, 0.7229, 0.8884], ["O", 0.7509, 0.7656, 0.4365], ["O", 0.6819, 0.8648, 0.6632], ["Ca", 0.4002, 0.6443, 0.4504], ["O", 0.4407, 0.1646, 0.5804], ["Ca", 0.2325, 0.6597, 0.6904], ["O", 0.2058, 0.3187, 0.5756], ["O", 0.1579, 0.6371, 0.9835], ["O", 0.0584, 0.538, 0.4256], ["Ca", 0.1579, 0.8666, 0.5151], ["O", 0.9612, 0.2457, 0.9602], ["O", 0.2956, 0.7992, 0.5594], ["O", 0.6533, 0.1422, 0.9861], ["O", 0.5471, 0.3542, 0.634], ["Ca", 0.7135, 0.1561, 0.7702], ["Ca", 0.6601, 0.6448, 0.6994], ["Ca", 0.3024, 0.3719, 0.8068], ["O", 0.8013, 0.1974, 0.7166], ["Ca", 0.0658, 0.2095, 0.4819], ["Ca", 0.8376, 0.4113, 0.5468], ["Ca", 0.9325, 0.6283, 0.7208], ["O", 0.2702, 0.0212, 0.7146], ["O", 0.9958, 0.4294, 0.874], ["Ca", 0.2164, 0.6885, 0.6063], ["Ca", 0.788, 0.3372, 0.4682], ["O", 0.274, 0.7725, 0.4249], ["Ca", 0.1465, 0.3894, 0.6669], ["O", 0.3213, 0.2416, 0.4223], ["Ca", 0.4119, 0.6625, 0.5334], ["O", 0.9783, 0.01, 0.6516], ["Ca", 0.6046, 0.497, 0.5956], ["Ca", 0.5125, 0.2991, 0.4413], ["O", 0.1492, 0.0848, 0.4096], ["O", 0.8713, 0.3764, 0.4094], ["O", 0.6599, 0.4158, 0.8957], ["Ca", 0.1246, 0.8609, 0.9143], ["Ca", 0.1688, 0.127, 0.8032], ["Ca", 0.9106, 0.0514, 0.9381], ["O", 0.6666, 0.3516, 0.5585], ["Ca", 0.6796, 0.028, 0.699], ["Ca", 0.2727, 0.3958, 0.4629], ["O", 0.1036, 0.9423, 0.7924], ["O", 0.4432, 0.6831, 0.7035], ["O", 0.6873, 0.2381, 0.4226], ["Ca", 0.6647, 0.2968, 0.6814], ["O", 0.2285, 0.5629, 0.8184], ["Ca", 0.8705, 0.8004, 0.8663], ["Ca", 0.3956, 0.6248, 0.8511], ["O", 0.0007, 0.688, 0.8406], ["Ca", 0.9294, 0.1873, 0.6687], ["O", 0.0791, 0.1873, 0.8532], ["O", 0.1572, 0.7988, 0.6542], ["Ca", 0.4931, 0.8068, 0.6593], ["Ca", 0.868, 0.6452, 0.7994], ["Ca", 0.8171, 0.7641, 0.9564], ["Ca", 0.8966, 0.8567, 0.4748], ["Ca", 0.6226, 0.2151, 0.5955], ["Ca", 0.9245, 0.7099, 0.5573], ["Ca", 0.5111, 0.3661, 0.5249], ["O", 0.3929, 0.2517, 0.4908], ["Ca", 0.1514, 0.8848, 0.737], ["O", 0.4314, 0.4697, 0.4201], ["O", 0.7746, 0.9477, 0.967], ["O", 0.9923, 0.9072, 0.4228], ["Ca", 0.3226, 0.6881, 0.9377], ["Ca", 0.3894, 0.6356, 0.76], ["Ca", 0.7291, 0.289, 0.9334], ["O", 0.5708, 0.634, 0.6382], ["Ca", 0.0589, 0.2161, 0.5948], ["O", 0.2565, 0.8995, 0.9595], ["Ca", 0.1433, 0.5035, 0.7593], ["O", 0.3077, 0.271, 0.665], ["Ca", 0.1602, 0.7554, 0.811], ["O", 0.0988, 0.3055, 0.4231], ["O", 0.4796, 0.9828, 0.4319], ["O", 0.5287, 0.3095, 0.9564], ["Ca", 0.6407, 0.8047, 0.7841], ["O", 0.7659, 0.459, 0.9631], ["O", 0.5321, 0.711, 0.488], ["O", 0.7447, 0.9438, 0.4977], ["O", 0.2067, 0.7075, 0.7532], ["O", 0.0056, 0.8037, 0.9618], ["O", 0.7543, 0.5168, 0.825], ["O", 0.4768, 0.7192, 0.8055], ["O", 0.4608, 0.6052, 0.9098], ["O", 0.8448, 0.5156, 0.4968], ["O", 0.6293, 0.9806, 0.7559], ["Ca", 0.9801, 0.3342, 0.8214], ["O", 0.3485, 0.1855, 0.7772], ["Ca", 0.7262, 0.4684, 0.7647], ["O", 0.0912, 0.5366, 0.7014], ["O", 0.8095, 0.8452, 0.8132], ["O", 0.6248, 0.3163, 0.7861], ["Ca", 0.204, 0.9947, 0.6566], ["Ca", 0.4511, 0.1469, 0.6554], ["O", 0.0483, 0.7322, 0.4818], ["Ca", 0.4366, 0.4145, 0.912], ["O", 0.3028, 0.5632, 0.4933], ["O", 0.4249, 0.4936, 0.564], ["Ca", 0.4863, 0.3246, 0.7458], ["Ca", 0.0204, 0.9544, 0.5903], ["O", 0.3363, 0.4458, 0.7513], ["O", 0.1834, 0.056, 0.5946], ["Ca", 0.924, 0.0784, 0.8515], ["Ca", 0.2478, 0.2163, 0.7216], ["O", 0.9648, 0.941, 0.8941], ["O", 0.1226, 0.3101, 0.7832], ["O", 0.2878, 0.4751, 0.9534], ["O", 0.8478, 0.6346, 0.6688], ["O", 0.609, 0.6172, 0.4067], ["Ca", 0.6091, 0.8766, 0.4667], ["O", 0.4186, 0.4223, 0.8533]]}, "structure_after_r2scan": {"lattice_angstrom": [[11.592, 0.0, 0.0], [0.0, 11.592, 0.0], [0.0, 0.0, 37.939]], "sites_fractional": [["Ge", 0.0306, 0.997, 0.3867], ["Ge", 0.1896, 0.2303, 0.3941], ["Ge", 0.0066, 0.4247, 0.4001], ["Ge", 0.3002, 0.8101, 0.3806], ["Ge", 0.4495, 0.9657, 0.386], ["Ge", 0.7573, 0.2816, 0.3874], ["Ge", 0.5089, 0.517, 0.3818], ["Ge", 0.7138, 0.7247, 0.3926], ["Ge", 0.1166, 0.3679, 0.3438], ["Sn", 0.3676, 0.1356, 0.3467], ["Ge", 0.1338, 0.8775, 0.3426], ["Sn", 0.3698, 0.6341, 0.3425], ["Ge", 0.6301, 0.3843, 0.3443], ["Sn", 0.8748, 0.1224, 0.3512], ["Ge", 0.6155, 0.8741, 0.3489], ["Sn", 0.8834, 0.6147, 0.3525], ["Ge", 0.9959, 0.246, 0.3059], ["Ge", 0.2503, 0.0017, 0.3045], ["Ge", 0.0022, 0.7503, 0.3079], ["Ge", 0.2426, 0.4944, 0.3061], ["Ge", 0.5062, 0.2581, 0.3069], ["Ge", 0.7443, 0.9945, 0.3091], ["Ge", 0.5071, 0.7566, 0.3047], ["Ge", 0.7527, 0.5044, 0.3064], ["Ge", 0.125, 0.125, 0.2686], ["Ge", 0.375, 0.375, 0.2686], ["Ge", 0.125, 0.625, 0.2686], ["Ge", 0.375, 0.875, 0.2686], ["Ge", 0.625, 0.125, 0.2686], ["Ge", 0.875, 0.375, 0.2686], ["Ge", 0.625, 0.625, 0.2686], ["Ge", 0.875, 0.875, 0.2686], ["Ge", 0.0041, 0.9959, 0.2317], ["Ge", 0.2459, 0.2541, 0.2317], ["Ge", 0.0041, 0.4959, 0.2317], ["Ge", 0.2459, 0.7541, 0.2317], ["Ge", 0.5041, 0.9959, 0.2317], ["Ge", 0.7459, 0.2541, 0.2317], ["Ge", 0.5041, 0.4959, 0.2317], ["Ge", 0.7459, 0.7541, 0.2317], ["Ge", 0.125, 0.375, 0.1922], ["Sn", 0.375, 0.125, 0.1922], ["Ge", 0.125, 0.875, 0.1922], ["Sn", 0.375, 0.625, 0.1922], ["Ge", 0.625, 0.375, 0.1922], ["Sn", 0.875, 0.125, 0.1922], ["Ge", 0.625, 0.875, 0.1922], ["Sn", 0.875, 0.625, 0.1922], ["Ge", 0.0041, 0.2541, 0.1528], ["Ge", 0.2459, 0.9959, 0.1528], ["Ge", 0.0041, 0.7541, 0.1528], ["Ge", 0.2459, 0.4959, 0.1528], ["Ge", 0.5041, 0.2541, 0.1528], ["Ge", 0.7459, 0.9959, 0.1528], ["Ge", 0.5041, 0.7541, 0.1528], ["Ge", 0.7459, 0.4959, 0.1528], ["Ge", 0.125, 0.125, 0.1158], ["Ge", 0.375, 0.375, 0.1158], ["Ge", 0.125, 0.625, 0.1158], ["Ge", 0.375, 0.875, 0.1158], ["Ge", 0.625, 0.125, 0.1158], ["Ge", 0.875, 0.375, 0.1158], ["Ge", 0.625, 0.625, 0.1158], ["Ge", 0.875, 0.875, 0.1158], ["Ge", 0.0044, 0.9923, 0.08], ["Ge", 0.2523, 0.2494, 0.0762], ["Ge", 0.0078, 0.4888, 0.0775], ["Ge", 0.2547, 0.7468, 0.0791], ["Ge", 0.4975, 0.9993, 0.0786], ["Ge", 0.7495, 0.2548, 0.0787], ["Ge", 0.5027, 0.4949, 0.0795], ["Ge", 0.75, 0.7541, 0.0781], ["Ge", 0.1294, 0.3666, 0.0361], ["Sn", 0.3734, 0.1167, 0.032], ["Ge", 0.1318, 0.8719, 0.0436], ["Sn", 0.3888, 0.6279, 0.0366], ["Ge", 0.6223, 0.3752, 0.0408], ["Sn", 0.8763, 0.119, 0.0398], ["Ge", 0.6113, 0.8691, 0.0423], ["Sn", 0.8837, 0.6242, 0.0378], ["Ge", 0.031, 0.2118, 0.9987], ["Ge", 0.2221, 0.985, 0.996], ["Ge", 0.0445, 0.7373, 0.0015], ["Ge", 0.2372, 0.5091, 0.998], ["Ge", 0.5298, 0.2407, 0.9974], ["Ge", 0.7135, 0.0133, 0.0047], ["Ge", 0.5232, 0.7531, 0.9939], ["Ge", 0.7257, 0.5148, 0.0017], ["Ca", 0.0933, 0.5808, 0.867], ["O", 0.244, 0.5505, 0.6441], ["Ca", 0.801, 0.518, 0.8787], ["Ca", 0.7626, 0.0056, 0.6235], ["O", 0.8555, 0.8319, 0.6061], ["O", 0.8642, 0.1592, 0.7946], ["O", 0.0421, 0.6113, 0.5744], ["O", 0.49, 0.181, 0.7079], ["Ca", 0.3129, 0.0988, 0.4618], ["O", 0.9524, 0.9106, 0.5332], ["O", 0.1028, 0.3979, 0.4982], ["O", 0.9491, 0.3615, 0.6296], ["O", 0.0305, 0.2587, 0.7002], ["Ca", 0.0781, 0.7369, 0.4263], ["Ca", 0.3161, 0.3883, 0.6125], ["O", 0.8652, 0.1155, 0.5841], ["Ca", 0.1837, 0.4905, 0.5447], ["Ca", 0.8233, 0.0725, 0.5293], ["O", 0.8328, 0.1904, 0.8984], ["Ca", 0.5747, 0.403, 0.8396], ["O", 0.649, 0.6501, 0.9867], ["O", 0.7646, 0.6899, 0.9063], ["Ca", 0.9263, 0.8379, 0.667], ["Ca", 0.6654, 0.6048, 0.4729], ["Ca", 0.0003, 0.555, 0.4858], ["Ca", 0.8807, 0.9501, 0.7741], ["Ca", 0.9128, 0.5497, 0.6254], ["O", 0.7662, 0.584, 0.5862], ["Ca", 0.7065, 0.7299, 0.6267], ["O", 0.5711, 0.4675, 0.7144], ["O", 0.589, 0.4301, 0.4746], ["Ca", 0.4204, 0.5226, 0.6748], ["O", 0.8697, 0.2435, 0.5055], ["O", 0.1148, 0.089, 0.9819], ["Ca", 0.9233, 0.2881, 0.7455], ["Ca", 0.6136, 0.5889, 0.9267], ["Ca", 0.2707, 0.1875, 0.5459], ["Ca", 0.4002, 0.0564, 0.7458], ["O", 0.9358, 0.8392, 0.7273], ["O", 0.6727, 0.1585, 0.6462], ["Ca", 0.0084, 0.284, 0.9016], ["O", 0.7112, 0.6705, 0.7529], ["Ca", 0.3241, 0.9784, 0.5899], ["O", 0.8991, 0.4857, 0.7667], ["O", 0.3547, 0.9728, 0.6459], ["O", 0.1774, 0.0751, 0.5008], ["O", 0.2048, 0.7263, 0.8891], ["O", 0.7389, 0.7715, 0.4358], ["O", 0.6473, 0.8867, 0.6614], ["Ca", 0.3957, 0.6398, 0.4505], ["O", 0.4159, 0.1542, 0.5849], ["Ca", 0.1951, 0.6748, 0.6914], ["O", 0.1842, 0.3288, 0.5732], ["O", 0.1506, 0.6369, 0.9862], ["O", 0.046, 0.5413, 0.4261], ["Ca", 0.1329, 0.8826, 0.5172], ["O", 0.9654, 0.2446, 0.9592], ["O", 0.2663, 0.8094, 0.5593], ["O", 0.6453, 0.1405, 0.9853], ["O", 0.5037, 0.3662, 0.635], ["Ca", 0.6817, 0.1633, 0.772], ["Ca", 0.6276, 0.653, 0.7005], ["Ca", 0.2705, 0.3803, 0.8076], ["O", 0.7618, 0.213, 0.7178], ["Ca", 0.044, 0.2239, 0.4861], ["Ca", 0.8013, 0.427, 0.5502], ["Ca", 0.8963, 0.6413, 0.7217], ["O", 0.224, 0.0407, 0.7176], ["O", 0.9703, 0.4374, 0.8724], ["Ca", 0.1837, 0.6983, 0.6066], ["Ca", 0.7658, 0.349, 0.47], ["O", 0.2678, 0.7647, 0.4238], ["Ca", 0.1036, 0.4042, 0.6668], ["O", 0.3077, 0.2465, 0.4219], ["Ca", 0.3889, 0.6809, 0.5337], ["O", 0.9459, 0.0255, 0.6513], ["Ca", 0.5671, 0.5126, 0.5983], ["Ca", 0.4958, 0.305, 0.4416], ["O", 0.1453, 0.0846, 0.4052], ["O", 0.8586, 0.382, 0.4094], ["O", 0.6282, 0.4221, 0.8961], ["Ca", 0.106, 0.8672, 0.9155], ["Ca", 0.1378, 0.1339, 0.8014], ["Ca", 0.8899, 0.0619, 0.9379], ["O", 0.6258, 0.3714, 0.5586], ["Ca", 0.6437, 0.0464, 0.6983], ["Ca", 0.2504, 0.4012, 0.4626], ["O", 0.0692, 0.9497, 0.7937], ["O", 0.4041, 0.6955, 0.705], ["O", 0.6737, 0.2449, 0.4232], ["Ca", 0.6245, 0.3099, 0.6826], ["O", 0.2007, 0.5711, 0.8178], ["Ca", 0.8449, 0.8117, 0.8668], ["Ca", 0.3674, 0.6308, 0.8529], ["O", 0.9714, 0.6966, 0.8406], ["Ca", 0.8831, 0.205, 0.6657], ["O", 0.0552, 0.2004, 0.851], ["O", 0.1186, 0.8108, 0.6536], ["Ca", 0.4595, 0.8208, 0.6624], ["Ca", 0.8345, 0.6533, 0.8009], ["Ca", 0.8072, 0.7622, 0.9568], ["Ca", 0.884, 0.8707, 0.4738], ["Ca", 0.5876, 0.2331, 0.5966], ["Ca", 0.8913, 0.7245, 0.5585], ["Ca", 0.4759, 0.4018, 0.5223], ["O", 0.3736, 0.2629, 0.4912], ["Ca", 0.1172, 0.8944, 0.7387], ["O", 0.4198, 0.4708, 0.4163], ["O", 0.7637, 0.9456, 0.9666], ["O", 0.9828, 0.9105, 0.4208], ["Ca", 0.2999, 0.6906, 0.9391], ["Ca", 0.3547, 0.6428, 0.7614], ["Ca", 0.7019, 0.2932, 0.9319], ["O", 0.5377, 0.6469, 0.6416], ["Ca", 0.0327, 0.2309, 0.594], ["O", 0.2452, 0.8963, 0.9598], ["Ca", 0.1089, 0.5141, 0.7598], ["O", 0.2617, 0.2853, 0.6645], ["Ca", 0.1293, 0.7664, 0.8123], ["O", 0.0812, 0.304, 0.4222], ["O", 0.4624, 0.9929, 0.4313], ["O", 0.5113, 0.3061, 0.957], ["Ca", 0.6092, 0.8162, 0.7843], ["O", 0.7526, 0.4618, 0.9602], ["O", 0.5167, 0.7233, 0.488], ["O", 0.7292, 0.9562, 0.4938], ["O", 0.1737, 0.7173, 0.7542], ["O", 0.9957, 0.7984, 0.9622], ["O", 0.7279, 0.5162, 0.8254], ["O", 0.4512, 0.7207, 0.8061], ["O", 0.4372, 0.6098, 0.9102], ["O", 0.8192, 0.5251, 0.4982], ["O", 0.5929, 0.9919, 0.755], ["Ca", 0.9511, 0.3445, 0.82], ["O", 0.3185, 0.2003, 0.7769], ["Ca", 0.6937, 0.4757, 0.7653], ["O", 0.055, 0.5496, 0.7024], ["O", 0.7774, 0.8525, 0.8135], ["O", 0.5919, 0.3236, 0.7864], ["Ca", 0.1622, 0.0104, 0.6594], ["Ca", 0.4054, 0.1633, 0.6533], ["O", 0.0356, 0.7445, 0.481], ["Ca", 0.4157, 0.4171, 0.9131], ["O", 0.3089, 0.5542, 0.494], ["O", 0.3918, 0.5185, 0.5668], ["Ca", 0.4526, 0.3333, 0.7467], ["Ca", 0.9917, 0.966, 0.5914], ["O", 0.301, 0.4538, 0.7499], ["O", 0.1554, 0.068, 0.5935], ["Ca", 0.9026, 0.0873, 0.8515], ["Ca", 0.2051, 0.2386, 0.7236], ["O", 0.947, 0.9499, 0.8944], ["O", 0.0925, 0.3161, 0.7795], ["O", 0.2766, 0.4763, 0.9553], ["O", 0.813, 0.6524, 0.6692], ["O", 0.6021, 0.6195, 0.4055], ["Ca", 0.5925, 0.8862, 0.4654], ["O", 0.3879, 0.4281, 0.8539]]}, "definitions": "The barrier for holes is the channel's valence edge less the insulator's, and that for electrons is the insulator's conduction edge less the channel's. By our own rule, the glass's valence edge passes over one filled level for every 20 anions, which in oxides usually puts it 0.2 to 0.7 eV under the highest, and with nitrogen can put it further. Its conduction edge passes over up to as many empty levels that are spread over fewer than ten atoms.", "notes_on_the_results": {"caveats": ["The channel has next to no gap in this calculation, and any that the real one has would lower the barrier for electrons."]}, "run_times": ["r²SCAN and HSE06 on the channel's crystal in our DFT code (8 atoms): 55 s on 16 vCPUs (Intel Xeon).", "melt, quench and vibrations of the glass with PET-MAD, 6 runs (112 atoms): 1,870 to 2,284 s each on 4 vCPUs (AMD EPYC).", "r²SCAN relaxation of the glass in our DFT code, 6 runs (112 atoms): 133 to 741 s each on 16 vCPUs (AMD EPYC).", "levels of the glass in our DFT code, once with HSE06 and twice with dielectric-dependent PBE0, 6 runs (112 atoms): 326 to 710 s each on 16 vCPUs (AMD EPYC, Intel Xeon).", "melt and quench of the insulator on the channel with PET-MAD, 10 runs (246 atoms): 545 to 1,085 s each on 16 vCPUs (AMD EPYC, Intel Xeon).", "r²SCAN relaxation of the stack in our DFT code, 10 runs (246 atoms): 425 to 986 s each on 16 vCPUs (AMD EPYC, Intel Xeon)."]}